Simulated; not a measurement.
{"formula": "La2Si2O7", "space_group": "P1", "property": "spontaneous polarisation and its reversal", "method": {"name": "r²SCAN, by the Berry phase along a path from a relaxed non-polar structure, at 0 K", "program": "The DFT code, with our own scripts for that structure, the path, the branch and the barrier", "known_error": "In our tests on 22 ferroelectric phases, the polarisation at 0 K was typically 28% from the one measured at finite temperature and usually too high, by half or more in all five with barriers under 5 meV per atom. At worst it was 6.6 times the measured one in SrBi₂Ta₂O₉ and 3.5 times in Sn₂P₂S₆, or 1.9 and 2.3 times other published values, which we took up only after seeing those misses. No measurement tests the barrier or the field."}, "notes": ["The polarisation by this route is the change from the reference, a non-polar structure halfway to the reversed crystal, on the one branch that the Berry phase follows over 7 points of a path from there to the crystal, which are interpolated and not relaxed. It is the charge that this route carries, and one that moves other atoms, or turns whole molecules, can give another size or the opposite sign.", "The components add as vectors along the cell's oblique axes, and so aren't projections.", "The reference was relaxed with its symmetry held, and is given with its own axes, origin and order of sites.", "The shifts of the crystal's sites run from the reference to the crystal, and are measured from the mean of the O atoms.", "The ideal field comes from the path's steepest slope of the energy against the polarisation, with the whole crystal turning over at once. Real crystals switch at far lower fields, by moving the walls between domains, if they don't break down first.", "Of five far references that were found, DFT was given only the one that a learned potential, PET-OMat, chose after relaxing each itself. No value here is the potential's.", "The remaining notes are on the crystal's structure and ground state.", "The gap in r²SCAN is typically 20 to 30% too narrow, by our tests."], "caution": "Some of these results are doubtful; see the notes after them.", "structure": {"cell": {"a": 6.768, "b": 6.952, "c": 6.988, "alpha": 63.68, "beta": 88.03, "gamma": 88.82}, "sites": [["La", "1a", 0, 0, 0], ["La", "1a", 0.0624, 0.5271, 0.481], ["La", "1a", 0.3081, 0.003, 0.4921], ["La", "1a", 0.5745, 0.4412, 0.8538], ["Si", "1a", 0.1111, 0.4818, 0.9661], ["Si", "1a", 0.4614, 0.8725, 0.0539], ["Si", "1a", 0.5766, 0.4371, 0.3561], ["Si", "1a", 0.8082, 0.0183, 0.497], ["O", "1a", 0.0267, 0.6077, 0.0987], ["O", "1a", 0.2397, 0.6227, 0.7421], ["O", "1a", 0.2565, 0.2794, 0.0967], ["O", "1a", 0.3138, 0.9631, 0.857], ["O", "1a", 0.3205, 0.8202, 0.2652], ["O", "1a", 0.3667, 0.3552, 0.4779], ["O", "1a", 0.5556, 0.6257, 0.107], ["O", "1a", 0.6385, 0.0407, 0.01], ["O", "1a", 0.6437, 0.8488, 0.6441], ["O", "1a", 0.6755, 0.2317, 0.3233], ["O", "1a", 0.7085, 0.5079, 0.4982], ["O", "1a", 0.9316, 0.3906, 0.874], ["O", "1a", 0.9541, 0.9165, 0.3747], ["O", "1a", 0.9636, 0.1155, 0.6073]], "relaxed_in": "r²SCAN", "starting_structure": "a guess, made by putting other elements into another crystal's structure, and relaxing or resizing it with learned potentials"}, "values": {"spontaneous_polarisation_μC_per_cm2": null, "switching_barrier_upper_bound_meV_per_atom": 152, "polar_well_depth_upper_bound_meV_per_atom": -1.4, "ideal_switching_field_upper_bound_MV_per_cm": 270, "polarisation_by_this_route_μC_per_cm2": 25.9, "its_components_along_the_axes_μC_per_cm2": {"a": 18.6, "b": -18.9, "c": 1.2}, "quanta_between_branches_μC_per_cm2": {"a": 36.8, "b": 37.8, "c": 38.0}, "shifts_along_the_polarisation_Å": {"La1": 0.23, "La2": 0.0, "La3": 0.02, "La4": -0.02, "Si1": -0.14, "Si2": 1.46, "Si3": -0.18, "Si4": -0.16, "O1": -0.21, "O2": -0.06, "O3": -0.13, "O4": 0.81, "O5": 0.31, "O6": -0.01, "O7": -0.39, "O8": 0.58, "O9": -0.13, "O10": -0.08, "O11": -0.28, "O12": -0.11, "O13": 0.07, "O14": -0.36}, "reference_band_gap_eV": 5.17, "reference_energy_above_the_crystal_meV_per_atom": -1.4, "reference_structure": {"space_group": "P-1", "cell": {"a": 6.883, "b": 6.908, "c": 7.029, "alpha": 65.72, "beta": 89.2, "gamma": 85.26}, "sites": [["La", "2i", 0.1214, 0.2505, 0.3249], ["La", "2i", 0.3691, 0.3752, 0.7672], ["Si", "2i", 0.1492, 0.7551, 0.2245], ["Si", "2i", 0.3623, 0.8623, 0.8033], ["O", "2i", 0.0209, 0.3529, 0.8467], ["O", "2i", 0.0679, 0.9113, 0.3298], ["O", "2i", 0.2256, 0.7109, 0.7532], ["O", "2i", 0.2909, 0.5514, 0.3869], ["O", "2i", 0.2987, 0.8756, 0.0304], ["O", "2i", 0.3551, 0.1052, 0.6327], ["O", "2i", 0.4194, 0.2625, 0.1405]]}}, "ground_state": {"method": "r²SCAN", "program": "dft", "energy_above_hull_meV_per_atom": 18, "magnetic_order": "none"}, "notes_on_the_results": {"notes": ["The polarisation is given as this route's and not as the crystal's, since the route carries so little charge for its barrier that a field is unlikely to drive it.", "Barrier to reversal: at most 152 meV per atom, which is the rise out of the reference, since that lies lower. The crystal needs only 150 meV per atom, or less, to fall into it, over a hump at 40% of the way. The points between the two are interpolated and not relaxed, and another route could be easier.", "The path has a gap at every point that was calculated.", "The search went on to far references, which take a large shear, or a shift of over 1.2 Å for some atom or 0.56 Å as a root mean square. Their paths' values are printed only for comparison, since a real crystal may well not switch by so long a route.", "A far one, in space group P-1, lies 33.4 meV per atom above the crystal. Its unrelaxed path's barrier is 228 meV per atom, and it carries 55.3 μC/cm².", "The reference lies below the crystal, so the crystal is at best metastable.", "The remaining notes are on the crystal's structure and ground state.", "The crystal lies 18 meV per atom above another structure of this formula, in space group P4_1."]}, "run_times": {"this_property": ["r²SCAN relaxation, 2 runs (22 atoms, 36 k-points, 10 steps): 16 to 20 s each on 16 vCPUs (AMD EPYC).", "r²SCAN single point, 2 runs (22 atoms, 150 k-points): 14 s each on 16 vCPUs (AMD EPYC).", "r²SCAN single point with band energies, 5 runs (22 atoms, 36 k-points): from 7 s (bands at 16 k-points) to 16 s (bands at 139 k-points) on 16 vCPUs (AMD EPYC), summing to 55 s.", "r²SCAN single point with Berry-phase polarisation, 17 runs (22 atoms, 4×4×4 k-mesh): 27 to 40 s each on 16 vCPUs (AMD EPYC), summing to 9.6 min.", "The learned potential PET-OMat, screening of polarisation-switching paths (22 atoms, 5 paths): 41 s on 4 vCPUs (AMD EPYC).", "Together these used 3.1 vCPU-hours."]}}